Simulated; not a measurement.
{"formula": "VNi2P3", "space_group": "Pmc2_1", "property": "Bader charges", "method": {"name": "r²SCAN, with Bader's analysis of the density", "program": "our DFT code", "known_error": "In our tests on over 100 crystals, our DFT code's and VASP's mean charges of an element differed by 0.01 e in the median, and by about 0.3 e at most, in perchlorates, where our DFT code's match a calculation with all the electrons."}, "notes": ["Sites are numbered by element in the order of the structure's list, and are given only where an element's atoms differ by 0.05 e or more.", "A Bader charge is not an oxidation state: in a salt it's usually smaller, and in an alloy it also counts how the atoms share the space.", "Our own script averages the atoms' charges, and gives any maximum of the density on a bond between two like atoms of a non-metal or metalloid to those atoms.", "Electrons between the atoms, as in an electride, count as an atom's unless the density has a maximum there."], "structure": {"cell": {"a": 3.223, "b": 8.72, "c": 5.2}, "sites": [["V", "2a", 0, 0.1091, 0], ["Ni", "2a", 0, 0.2234, 0.4998], ["Ni", "2b", 0.5, 0.4755, 0.5137], ["P", "2a", 0, 0.3798, 0.8316], ["P", "2b", 0.5, 0.0717, 0.6639], ["P", "2b", 0.5, 0.2837, 0.2036]], "relaxed_in": "r²SCAN", "starting_structure": "a calculated one from the Alexandria database"}, "values": {"mean_charges_e": {"V": 1.21, "Ni": 0.18, "P": -0.52}, "charges_of_unlike_sites_e": {"Ni1": 0.1, "Ni2": 0.27, "P1": -0.34, "P2": -0.76, "P3": -0.47}, "mean_basin_volumes_Å3": {"V": 8.9, "Ni": 10.1, "P": 14.7}}, "ground_state": {"method": "r²SCAN", "program": "our DFT code", "energy_above_hull_meV_per_atom": 44, "magnetic_order": "none"}, "run_times": {"this_property": ["Our DFT code, r²SCAN single point with Bader charges (12 atoms, 616 k-points): 88 s on 4 vCPUs (AMD EPYC)."]}}